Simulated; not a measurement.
{"formula": "Tl4Ce3YS8", "space_group": "R-3m", "property": "Bader charges", "method": {"name": "r²SCAN+rVV10, with Bader's analysis of the density", "program": "our DFT code", "known_error": "In our tests on over 100 crystals, our DFT code's and VASP's mean charges of an element differed by 0.01 e in the median, and by about 0.3 e at most, in perchlorates, where our DFT code's match a calculation with all the electrons."}, "notes": ["A Bader charge is not an oxidation state: in a salt it's usually smaller, and in an alloy it also counts how the atoms share the space.", "Our own script averages the atoms' charges, and gives any maximum of the density on a bond between two like atoms of a non-metal or metalloid to those atoms.", "The values leave out spin–orbit coupling.", "The remaining notes are on the crystal's structure and ground state.", "r²SCAN leaves the 4f electron of trivalent Ce at the Fermi level, which can make an insulator a metal. A partly filled 4f shell has several states in r²SCAN, and a calculation can end in one that is up to 0.1 eV per atom above the lowest.", "With spin–orbit coupling a gap in r²SCAN+rVV10 is usually too narrow, so it needn't be nearer the real one than the gap without.", "r²SCAN+rVV10 can choose the wrong magnetic order, or give one to a crystal that really has none."], "caution": "The crystal's structure or ground state is in some doubt; see the notes after the results.", "structure": {"cell": {"a": 8.291, "c": 22.204}, "sites": [["Tl", "3a", 0, 0, 0], ["Tl", "9e", 0.5, 0, 0], ["Ce", "9d", 0.5, 0, 0.5], ["Y", "3b", 0, 0, 0.5], ["S", "6c", 0, 0, 0.2359], ["S", "18h", 0.1622, 0.8378, 0.5679]], "relaxed_in": "r²SCAN+rVV10", "starting_structure": "a calculated one from the Alexandria database"}, "values": {"mean_charges_e": {"Tl": 0.6, "Ce": 1.86, "Y": 2.02, "S": -1.25}, "mean_basin_volumes_Å3": {"Tl": 30.6, "Ce": 20.3, "Y": 14.9, "S": 30.3}}, "ground_state": {"method": "r²SCAN+rVV10", "program": "our DFT code", "energy_above_hull_meV_per_atom": 4, "magnetic_order": "ferromagnetic", "kind_of_order_is_decided_in_this_method": false}, "notes_on_the_results": {"notes": ["The remaining notes are on the crystal's structure and ground state.", "The magnetic order is undecided, since the lowest states are too close to rank with confidence.", "Beside the open 4f shell of trivalent Ce, the gap in r²SCAN+rVV10 usually opens at the 4f levels, and one of this size was typically a third of HSE06's in our tests."]}, "run_times": {"this_property": ["Our DFT code, r²SCAN+rVV10 single point with Bader charges (16 atoms, 98 k-points, spin-polarised): 2.1 min on 16 vCPUs (Intel Xeon)."]}}